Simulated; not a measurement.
{"material": "amorphous Nb₆₉Ti₃₁ oxide", "nominal_atomic_percent": {"Nb": 20.63, "O": 70.1, "Ti": 9.27}, "how_its_cells_were_made": "The learned potential PET-MAD-S 1.6 cooled 6 melts of about 97 atoms (starting temperature 3300 to 3800 K) at 73 to 84 K/ps, with its pressure corrected to DFT's, to 45% of their starting temperature, and then to 300 K in a few ps. VASP, in r²SCAN+rVV10 without spin, then relaxed each glass's atoms and volume at 0 K. Springs kept the hot anions from pairing. So fast a quench leaves more disorder than a real glass has, and the composition may really crystallise or unmix.", "cell": "Number 3 of 6. One cell's values scatter about the glass's.", "atoms_in_the_cell": {"Nb": 20, "O": 68, "Ti": 9}, "structure": {"method": "A learned potential's quench, last relaxed in r²SCAN+rVV10 by our DFT code.", "cubic_cell_side_angstrom": 11.028, "positions_angstrom": {"Nb": [[5.89, 8.81, 9.24], [1.24, 5.22, 8.64], [5.53, 8.04, 2.23], [10.58, 9.31, 10.14], [8.78, 7.64, 7.57], [7.9, 10.19, 1.25], [4.47, 5.29, 3.96], [8.11, 4.08, 7.98], [3.52, 6.58, 10.47], [10.84, 8.75, 5.31], [10.44, 5.91, 0.65], [9.87, 3.82, 3.1], [5.15, 0.28, 0.3], [5.51, 7.99, 5.58], [6.69, 2.42, 2.4], [1.14, 0.91, 4.14], [5.61, 1.78, 8.18], [6.8, 5.45, 0.16], [0.12, 1.91, 7.51], [3.89, 10.63, 6.54]], "O": [[9.62, 10.16, 0.57], [1.1, 8.62, 6.52], [3.8, 0.84, 8.19], [8.12, 4.41, 6.05], [1.92, 3.23, 1.43], [10.95, 5.18, 10.03], [9.49, 7.0, 5.77], [2.56, 10.86, 5.37], [2.41, 5.45, 3.95], [4.2, 7.6, 8.93], [1.07, 1.79, 5.95], [4.39, 10.04, 9.98], [7.48, 10.63, 5.82], [0.03, 10.4, 4.4], [3.02, 2.03, 3.77], [2.8, 9.66, 7.89], [7.02, 1.0, 1.08], [9.46, 9.26, 6.59], [1.5, 6.11, 6.84], [6.56, 7.32, 10.04], [1.33, 9.78, 10.16], [9.78, 10.56, 8.97], [4.91, 5.39, 10.65], [9.79, 3.87, 1.31], [0.43, 7.4, 4.19], [7.06, 0.71, 8.11], [7.67, 9.05, 8.37], [1.84, 7.12, 9.14], [10.89, 4.49, 4.78], [6.62, 8.53, 3.99], [5.47, 1.75, 10.03], [6.7, 10.15, 10.55], [4.19, 7.76, 0.75], [4.7, 1.75, 1.63], [4.05, 4.06, 5.37], [1.21, 1.02, 8.73], [8.31, 2.64, 3.27], [5.59, 3.62, 3.59], [2.81, 4.75, 9.31], [5.34, 10.03, 1.8], [4.89, 1.36, 6.21], [4.93, 9.86, 5.03], [11.0, 2.19, 3.49], [6.14, 6.34, 1.88], [0.26, 5.41, 2.36], [3.97, 4.92, 2.19], [7.05, 7.31, 6.55], [3.1, 0.74, 0.06], [5.95, 1.2, 3.85], [7.39, 8.47, 1.51], [10.17, 7.97, 8.83], [8.65, 5.33, 3.53], [4.4, 7.39, 3.7], [3.81, 7.35, 6.23], [9.69, 0.94, 6.71], [10.72, 7.72, 0.39], [8.08, 10.61, 3.05], [9.38, 2.85, 8.3], [5.34, 9.22, 7.3], [8.87, 5.83, 8.12], [1.77, 0.39, 2.42], [2.0, 6.04, 0.59], [6.75, 3.85, 1.19], [6.07, 6.01, 4.83], [0.66, 3.72, 7.69], [6.26, 3.41, 7.65], [7.39, 4.46, 9.71], [8.58, 6.09, 0.54]], "Ti": [[7.99, 5.89, 5.09], [8.59, 10.78, 7.45], [2.59, 7.8, 7.57], [6.7, 10.53, 4.31], [2.84, 1.71, 1.74], [0.95, 5.81, 5.03], [2.6, 10.95, 9.45], [2.13, 4.94, 2.03], [4.56, 2.41, 4.68]]}}, "density": {"method": "The volume that VASP's r²SCAN+rVV10 gave after the learned potential's quench.", "known_error": "It was 4% from the measured density (root mean square) in 45 oxide glasses and dense films.", "g_per_cm3": 4.18}, "thermal_conductivity": {"method": "Calculated by the harmonic theory of Allen and Feldman, in r²SCAN+rVV10 without spin, by our plane-wave PAW DFT code. That relaxed the cell's atoms again at its volume, to 0.003 eV/Å, and found its force constants by perturbation theory, at 500 eV and Γ. They were interpolated to 4×4×4 wavevectors, with the long-ranged forces of the Born charges. A mode's diffusivity sums its couplings to the others by the heat flux, and we gave that sum's delta function a Gaussian's standard deviation of 1.2 meV, which is four spacings of the lower half of the modes. The modes have Bose–Einstein statistics, and the structure is frozen at every temperature. Anharmonicity, the long free paths of sound waves, any electrons' heat and a film's interfaces are left out.", "known_error": "It usually reads low, and it failed its check on films. For about 55 bulk oxide glasses at room temperature, it gave a median 0.8 of the measured value, and 0.65 to 1.1 for eight in ten. About a quarter of those were measured as diffusivities, which we multiplied by our own heat capacities. For 19 oxide and nitride films the median was 0.8 too, but that range was 0.5 to 1.6, and it predicted the changes between one laboratory's films no better than assuming none. In–Zn and In–Ga–Zn oxides read 0.45 to 0.75, and no oxide of Hf or Zr could be checked. Other temperatures are nearly unchecked, and the cold values can be much lower still, as Si₃N₄'s was at 100 K.", "at_300_k_w_per_m_k": 0.809, "along_x_y_and_z_at_300_k_w_per_m_k": [0.807, 0.796, 0.823], "by_temperature_w_per_m_k": {"100 K": 0.396, "150 K": 0.557, "200 K": 0.671, "250 K": 0.751, "300 K": 0.809, "400 K": 0.882, "500 K": 0.924, "600 K": 0.949}}, "dielectric_response": {"method": "Perturbation theory in r²SCAN+rVV10 by our DFT code, on a shifted 2×2×2 mesh, with the ions' part from the harmonic modes at Γ. One soft mode can dominate that part in a cell.", "known_error": "These weren't themselves checked against measurements. In 356 oxide cells both constants were a median 2% above those of a method in VASP, whose static constant erred by about 25% against measured oxides. That one was 1.6 to 1.8 times too high for five of nine films with much La or Zr, and only 0.4 to 0.6 of the four highest measured constants, those of Nb₂O₅, SrTa₂O₆, LaLuO₃ and a bismuth borate.", "electronic_dielectric_constant": 4.8, "static_dielectric_constant": 24.6, "mean_born_charges_e": {"Nb": 6.4, "O": -2.57, "Ti": 5.21}}, "run_times": ["r²SCAN+rVV10 relaxation, perturbation theory with a field and Allen–Feldman sums in our DFT code (97 atoms): 479 s on 16 vCPUs (AMD EPYC)."]}